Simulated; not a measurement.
{"subject": "Diffusion of one Ta adatom on Ir(111) under 1.5% of biaxial tension", "series": ["Adatoms on Ir(111) under 1.5% of biaxial tension, in which the adatom changes", "Ta adatoms on Ir(111), under strain, in which the biaxial strain changes"], "substrate": "The cell has Ir₆₄ and one adatom, in 11.01 × 11.01 Å at 60°, and is 22.1 Å high. It was cut from the fcc crystal (a = 3.834 Å in r²SCAN+rVV10), with close-packed rows along x, and its lowest 32 atoms are held. The clean slab was relaxed in each semilocal method, also from one random shake, which found nothing lower by over 0.02 eV. No other reconstruction was tried, whatever the real face does.", "method": {"r²SCAN+rVV10": "Plane-wave PAW in the DFT code, with a cutoff of 570 eV (the middle of a smooth one), 3 × 3 k-points centred on Γ, Gaussian smearing of 0.15 eV extrapolated to zero, and a dipole correction. Sites and saddles were run without spin, unless a test of each found a lower magnetic state. Each site and saddle is converged to 0.03 eV/Å on DFT's own forces, and each saddle's DFT curvature along its path is negative or nearly zero, unless a doubt says otherwise. Forces had an SCF tolerance of 1e-6 eV an atom, which is looser than the default. Each energy had the default, and the program's search for lower electronic states.", "PBEsol": "Converged in the same way at its own lattice constant (-0.1%), with a cutoff of 420 eV. Its points began at r²SCAN+rVV10's, and it had no search of its own for other sites or paths.", "RPBE": "Converged in the same way at its own lattice constant (+1.4%), with a cutoff of 420 eV. Its points began at r²SCAN+rVV10's, and it had no search of its own for other sites or paths.", "search": "The learned potential PET-MAD-S v1.6.0 and then PET-OMat-S v1.0.0, corrected to this case's 11 r²SCAN+rVV10 points, proposed the structures. From 6 unlike places it found 2 sites and traced 2 paths between sites, and 4 exchanges with one surface atom, of which DFT followed the lowest if it came within about 0.6 eV of the hops. Every energy here is DFT's, but which sites a saddle joins, and the stability of each point in other directions, rest on that corrected potential. An exchange that DFT didn't follow can still end far below the adatom's lowest site.", "left_out": "The energies have no zero-point or thermal part, and no spin–orbit coupling. The cell is neutral, and the surface has no defects but those named."}, "known_errors": ["No measurement on a strained, capped, alloyed or partly covered metal was compared. Against 87 measured barriers on flat faces, mostly of metals, r²SCAN+rVV10's median error is 26% (0.08 eV), more often too high than too low, which misses our mark of 20%. Between cases that share an adatom or a substrate and differ by over 0.1 eV, it has the right order in 169 of 186 pairs, with a mean error of 47% of the mean difference. The measurements have errors too, and those of different laboratories sometimes differ severalfold. On the 67 that all three have, the median errors are 25% in r²SCAN+rVV10, 26% in PBEsol and 19% in RPBE.", "Against 26 measured adsorption energies of metal atoms, nearly all on metals, r²SCAN+rVV10's median error is 26% (0.53 eV; always guessing the measured median gives 15%), and it binds too strongly in 21. That misses our mark of 10%.", "A harder search from other starts, begun on another potential, was made for 24 random cases of this sort. It changed none of 31 barriers by over 0.03 eV, and 2 more had a value in only one of the searches. Rearranged structures are only met by chance, and it met one over 0.1 eV below the usual search's lowest in 1 of those cases. In one its lowest site was 1.6 eV (20%) higher.", "In 15 random cases on flat metals, two more layers with a finer k-mesh and more vacuum changed barriers by a mean of 0.01 eV (2% of their mean size) and at most 0.03 eV, and adsorption energies by a mean of 0.04 eV (1% or less of their mean size) and at most 0.14 eV. In 1 case the larger cell gave no barrier. In one more the two cells' lowest sites were unlike structures, 2.8 eV apart.", "In 11 random cases on flat metals, a wider cell changed barriers by a mean of 0.01 eV (3% of their mean size) and at most 0.07 eV, and adsorption energies by a mean of 0.04 eV (1% of their mean size) and at most 0.11 eV. In one more the two cells' lowest sites were unlike structures, 1.1 eV apart."], "meanings": "An adsorption energy is from the clean slab and the free atom, and is negative where the atom binds. A barrier for hopping is the highest saddle on the lowest route that was found from the adatom's lowest site to a copy of it, less that site's energy. A structure counts as rearranged, and not as a site, if an atom of the slab has left its place, or if the adatom lies over 2 Å below where it would touch the slab from above (by covalent radii).", "doubts": ["Some of these results are doubtful; see the notes after them."], "energies_eV": {"barrier for hopping, in the easiest direction": {"r²SCAN+rVV10": 0.591, "PBEsol": 0.597, "RPBE": 0.564}, "adsorption energy": {"r²SCAN+rVV10": -8.568, "PBEsol": -9.025, "RPBE": -7.665}}, "agreement_between_methods": ["The barrier for hopping spans 0.033 eV among these 3 methods, or 6% of their mean size.", "The adsorption energy spans 1.360 eV among these 3 methods, or 16% of their mean size.", "They agree on the sign of each energy that more than one of them gives."], "rates_per_second": {"about": "At 25, 100, 250 and 400 °C, for crossing one copy of that saddle from the site that its barrier counts from, by transition-state theory with no tunnelling or recrossing. Every method takes r²SCAN+rVV10's prefactors, which treat the adatom alone, on a held slab, as a quantum harmonic oscillator. The prefactors haven't been checked against measurements, and an error of 0.1 eV in a barrier changes a rate 49-fold at 25 °C and 5.6-fold at 400 °C.", "hopping, in the easiest direction": {"prefactor": "2.5e12, 2.5e12, 2.5e12, 2.5e12 (from vibrations of 3.2, 3.2 and 6.1 THz at the site, and 4.1 and 6.0 THz across the saddle)", "r²SCAN+rVV10": "2.6e2, 2.6e4, 5.1e6, 9.5e7", "PBEsol": "2.1e2, 2.2e4, 4.5e6, 8.6e7", "RPBE": "7.4e2, 6.1e4, 9.3e6, 1.5e8", "fastest_over_slowest": "3.6, 2.8, 2.1, 1.8"}}, "routes_in_r²SCAN+rVV10": {"barrier for hopping, in the easiest direction": "Routes of this height span the whole plane. On the corrected potential one of them has 2 moves, of 1.6 and 1.6 Å, and advances by (2.8, 0.0) Å."}, "sites_and_saddles_in_r²SCAN+rVV10": {"lowest site": {"place": "an hcp hollow (above an atom of the second layer)", "nearest_neighbours_A": "3 Ir at 2.39", "height_over_the_clean_slab's_outermost_atom_A": 1.75, "most_displaced_atom_of_the_slab": "Ir, by 0.16 Å", "adatom's_Bader_charge_e": 1.24, "adatom's_Hirshfeld_moment_muB": 0.0, "change_in_the_work_function_eV": -1.11, "atoms_around_the_adatom_A": "Ta 0.00 0.00 0.00; Ir -1.49 0.86 -1.66; Ir 0.00 -1.72 -1.66; Ir 1.49 0.86 -1.66; Ir -2.78 -1.60 -1.74; Ir 0.00 3.21 -1.74; Ir 2.78 -1.60 -1.74; Ir 0.00 0.00 -3.89"}, "saddle of the hop": {"energy_over_the_lowest_site_eV": 0.591, "place": "a bridge", "nearest_neighbours_A": "2 Ir at 2.32, 1 Ir at 2.73", "height_over_the_clean_slab's_outermost_atom_A": 1.74, "most_displaced_atom_of_the_slab": "Ir, by 0.22 Å", "adatom's_Bader_charge_e": 1.23, "adatom's_Hirshfeld_moment_muB": 0.0, "change_in_the_work_function_eV": -1.08, "adatom's_rough_share_of_the_motion_along_the_path": 0.86, "atoms_around_the_adatom_A": "Ta 0.00 0.00 0.00; Ir 1.58 -0.09 -1.70; Ir -1.58 -0.09 -1.70; Ir 0.00 2.23 -1.58; Ir 0.00 -2.49 -1.64; Ir 0.00 -0.91 -3.87; Ir 2.80 2.30 -1.73; Ir -2.80 2.30 -1.73; Ir 2.78 -2.53 -1.74; Ir -2.78 -2.53 -1.74"}, "other site 1": {"energy_over_the_lowest_site_eV": 0.317, "place": "an fcc hollow (above no atom of the second layer)", "nearest_neighbours_A": "3 Ir at 2.39", "height_over_the_clean_slab's_outermost_atom_A": 1.81, "most_displaced_atom_of_the_slab": "Ir, by 0.17 Å", "adatom's_Bader_charge_e": 1.24, "adatom's_Hirshfeld_moment_muB": 0.0, "change_in_the_work_function_eV": -1.11, "atoms_around_the_adatom_A": "Ta 0.00 0.00 0.00; Ir -1.47 -0.85 -1.67; Ir 1.47 -0.85 -1.67; Ir 0.00 1.70 -1.68; Ir -2.79 1.61 -1.79; Ir 2.79 1.61 -1.79; Ir 0.00 -3.22 -1.79"}}, "clean_surface": {"work_function_eV": {"r²SCAN+rVV10": 5.58, "PBEsol": 5.57, "RPBE": 5.31}, "top_layer's_d_band_centre_from_the_Fermi_level_eV": {"r²SCAN+rVV10": {"Ir": -2.21}}}, "free_atom": {"moment_muB": {"r²SCAN+rVV10": 3.0, "PBEsol": 3.0, "RPBE": 3.0}}, "notes_on_the_results": {"doubts": ["For the clean slab, the program warned in r²SCAN+rVV10 that it couldn't rule out a lower magnetic state."]}, "run_times": ["r²SCAN+rVV10 relaxation of a bulk metal in the DFT code (1 atoms): 12 s on 8 vCPUs (AMD EPYC).", "r²SCAN+rVV10 relaxation of a clean slab (64 atoms): 1,209 s on 16 vCPUs (AMD EPYC).", "search for sites and paths on the learned potential PET-MAD-S v1.6.0 (65 atoms): 195 s on 8 vCPUs (AMD EPYC).", "r²SCAN+rVV10 single points that steer the search in the DFT code, 2 runs (65 atoms): 17 s each on one H100.", "search for sites and paths on the learned potential PET-OMat-S v1.0.0, corrected to the DFT points so far, 2 runs (65 atoms): 103 to 158 s each on 8 vCPUs (AMD EPYC).", "r²SCAN+rVV10 points that settle a minimum, and its search for lower states, in the DFT code, 2 runs (65 atoms): 47 to 51 s each on one H100.", "r²SCAN+rVV10 points that settle a saddle, and its search for lower states, in the DFT code (65 atoms): 53 s on one H100.", "r²SCAN+rVV10 single point of a clean slab, with the search for lower states, in the DFT code (64 atoms): 2,660 s on 16 vCPUs (AMD EPYC).", "r²SCAN+rVV10 states of a free atom in the DFT code (1 atoms): 64 s on 8 vCPUs (AMD EPYC).", "r²SCAN+rVV10 single points for the adatom's vibrations in the DFT code, 2 runs (65 atoms): 24 s each on one H100.", "PBEsol relaxation of a bulk metal in the DFT code (1 atoms): 8 s on 8 vCPUs (AMD EPYC).", "PBEsol relaxation of a clean slab, 2 runs (64 atoms): 33 to 259 s each on 16 vCPUs (AMD EPYC, Intel Xeon).", "PBEsol single point of a clean slab, with the search for lower states, in the DFT code (64 atoms): 308 s on 16 vCPUs (AMD EPYC).", "PBEsol states of a free atom in the DFT code (1 atoms): 16 s on 8 vCPUs (AMD EPYC).", "PBEsol points that settle a minimum, and its search for lower states, in the DFT code (65 atoms): 23 s on one H100.", "PBEsol points that settle a saddle, and its search for lower states, in the DFT code (65 atoms): 33 s on one H100.", "RPBE relaxation of a bulk metal in the DFT code (1 atoms): 9 s on 8 vCPUs (AMD EPYC).", "RPBE relaxation of a clean slab, 2 runs (64 atoms): 30 to 419 s each on 16 vCPUs (AMD EPYC).", "RPBE single point of a clean slab, with the search for lower states, in the DFT code (64 atoms): 255 s on 16 vCPUs (AMD EPYC).", "RPBE states of a free atom in the DFT code (1 atoms): 17 s on 8 vCPUs (AMD EPYC).", "RPBE points that settle a minimum, and its search for lower states, in the DFT code (65 atoms): 24 s on one H100.", "RPBE points that settle a saddle, and its search for lower states, in the DFT code (65 atoms): 28 s on one H100."]}